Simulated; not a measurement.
{"formula": "BaMg2N2", "space_group": "I4/mmm", "property": "refractive index and optical absorption", "method": {"name": "r²SCAN by independent particles, moved to HSE06's gap, without excitons, local fields, phonons or spin–orbit coupling", "program": "dft", "known_error": "In our tests on 54 crystals with direct gaps over 1.2 eV, it missed the refractive index measured below the gap by 3% on average, while Abbe numbers were about a quarter too high, and absorption near the edge was often only half the measured."}, "notes": ["The onsets share the error of HSE06's gap. In our tests on 150 semiconductors to which it gave 1 to 4 eV, HSE06 missed the measured gap by 0.3 eV on average, and was up to about 1 eV too narrow in ionic ones.", "The remaining notes are on the crystal's structure and ground state.", "The gap in r²SCAN is typically 20 to 30% too narrow, by our tests."], "caution": "Some of these results are doubtful; see the notes after them.", "structure": {"cell": {"a": 3.701, "c": 11.538}, "sites": [["Ba", "2a", 0, 0, 0], ["Mg", "4d", 0, 0.5, 0.25], ["N", "4e", 0, 0, 0.3385]], "relaxed_in": "r²SCAN", "starting_structure": "a calculated one from the Alexandria database"}, "values": {"refractive_index_at_long_wavelengths": 2.31, "electronic_permittivity": 5.34, "refractive_index_at_589_nm": 2.45, "refractive_index_at_589_nm_by_polarisation": {"across c": 2.4, "along c": 2.54}, "birefringence_at_long_wavelengths": 0.112, "birefringence_at_589_nm": 0.144, "abbe_number": null, "onset_of_direct_absorption_at_1_per_μm_eV": 2.84, "onset_above_band_gap_eV": 0.41, "onset_of_direct_absorption_at_10_per_μm_eV": 3.75, "direct_absorption_at_589_nm_per_μm": 0, "efficiency_of_an_ideal_solar_cell_0.5_μm_thick_by_direct_absorption_percent": 5.2}, "ground_state": {"method": "r²SCAN", "program": "dft", "energy_above_hull_meV_per_atom": 59, "magnetic_order": "none"}, "notes_on_the_results": {"notes": ["Every transition is moved up by 0.72 eV, which makes the least direct gap 2.82 eV, as in HSE06. The band gap in HSE06 is 2.43 eV, and without phonons nothing is absorbed between the two.", "The transition across r²SCAN's least direct gap, at Γ, is weak: its Kane energy 2|p|²/m is 0.71 eV, as a mean over polarisations (1.1 across c and 0.00 along c). That is summed over the 2 transitions within about 0.03 eV of the lowest. The first transition at that point whose mean Kane energy is 1 eV or more lies 0.80 eV higher.", "Some polarisation reaches 1 per μm at 2.83 eV, and at 3.08 eV all of them do, a spread of 0.25 eV. By axis, it is first reached at 2.83 eV across c and 3.08 eV along c.", "Up to 10 eV, the mean ε₂, smoothed by 0.1 eV, has peaks of 11 at 5.3 eV and 9.2 at 7.1 eV.", "The mean index rises by 0.1238 from 656 to 486 nm, for an Abbe number of 11.7, which doesn't count, since with phonons the crystal would absorb some of that light across its indirect gap.", "Sunlight (AM1.5G) offers 7.1 mA/cm² above the band gap of 2.43 eV, of which a film 500 nm thick on a mirror, with no reflection at its front, absorbs 2.7 by direct transitions. With only the radiative loss of a perfect absorber with that gap, a film's efficiency would be 5.2%. With so indirect a gap a real film also absorbs with a phonon's help, as silicon does, and could be far more efficient.", "The remaining notes are on the crystal's structure and ground state.", "The crystal's relaxation moved far from the starting structure.", "The crystal's relaxation began in space group C2/m with 5 atoms in the primitive cell, and ended within 0.03 Å of the higher symmetry of space group I4/mmm."]}, "run_times": {"this_property": ["HSE06 single point with band energies (5 atoms, 120 k-points, bands at 1 k-point): 7 s on 16 vCPUs (AMD EPYC).", "r²SCAN single point with independent-particle optics (5 atoms, 243 k-points, 43 bands, k·p interpolation between the k-points): 28 s on 4 vCPUs (AMD EPYC).", "r²SCAN single point with independent-particle optics (5 atoms, 243 k-points, 1 k-point for the optics, 14 empty bands): 9 s on 4 vCPUs (AMD EPYC).", "Together these used 4.3 vCPU-minutes."]}}